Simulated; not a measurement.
{"step": "Ru(tmm)* → Ru(CH2C(CH)CH2)* + H*", "abbreviations": {"tmm": "trimethylenemethane, C4H6"}, "face": "Ru(0001)", "about": "Part of a network of reactions for the thermal atomic layer deposition of Ru on itself. The slab was cut from the crystal at rev-vdW-DF2's lattice (a = 2.711, c = 4.276 Å), and is 6.4 Å thick, with its lowest 50% of atoms held. In rev-vdW-DF2's tests of this slab with Cl, CO and an adatom, a finer k-mesh than the energies' moved an energy of adsorption by up to 0.01 eV (0.5%), a wider cell (where the site was the same) by 0.01 eV (0.6%), and more held layers by 0.07 eV (3.3%), where the percentages are of those energies' mean size.", "method": "Plane-wave PAW DFT in our DFT code. rev-vdW-DF2 made the structures and vibrations, from starts that learned potentials proposed, and r²SCAN+rVV10, optB88-vdW and RPBE are single points on those structures. optB88-vdW is close kin to rev-vdW-DF2, so their agreement shows little, and RPBE has no dispersion, so it binds large fragments too weakly. A star marks what is adsorbed. Each fragment is alone in its cell on a clean face, where a film that grows is crowded and rough. Energies are electronic, with no zero-point energy unless they say so. The slab is Ru64, with its lowest 32 atoms held, in a cell of 1.02 nm² by 25 Å, with a dipole correction. Its k-mesh is 2×2 shifted for structures and 3×3 shifted for energies, which are extrapolated from a Gaussian smearing of 0.2 eV. Each energy had a search for lower electronic states. rev-vdW-DF2's also tested for a magnet, and the other methods have spin only where it found one. Wavenumbers are with the slab held still, so by the reduced mass the stretch of a bond to one of its atoms is too low, by up to about half where that atom is much the lighter. Reactants and products are each at their lowest found, and apart, from runs that aren't among those timed here. Atoms count as bonded within 1.22 times the sum of their covalent radii plus 0.1 Å, and hollows of different stacking aren't told apart.", "search": "The learned potential PET-MAD began 18 scans and 40 guesses with the bonds half made, and refined the lowest, which it also tried at 24 other places. DFT tried 2 of the lowest paths, and a lower one may exist. Moves between sites and conformers are taken to be faster than the step. One calculator jumped between all these structures, which is the likely cause of any warning on its trajectory's energy.", "known_errors": ["Against 15 barriers of small molecules on Ru, Rh, Ir and NiAl, derived from measurements (three are those of functionals that match molecular beams, one of them RPBE), the mean absolute error was 0.41 eV (46% of the mean size) in rev-vdW-DF2, 0.50 (55%) in r²SCAN+rVV10, 0.35 (39%) in optB88-vdW and 0.16 (18%) in RPBE. On average rev-vdW-DF2 put the 7 from the gas 0.56 eV (77%) too low, the 5 splittings on the surface 0.29 eV (31%) too low and the 3 recombinations 0.28 eV (22%) too high. In rev-vdW-DF2, 29 differences between them of over 0.2 eV (0.87 on average) were 58% off, and 86% had the right sign. So rev-vdW-DF2 missed our pass mark (0.2 eV and 25%, with differences under 50% off and 85% right in sign). RPBE met it. Trends between faces are barely tested. No measured case had a halogen, a precursor or a large ligand, or was on Mo or a silicide.", "In all 26 whole reactions that were checked against tabulated enthalpies (of metal halides, carbonyls and RuO₄), all four methods put the way from the gaseous precursor to the film too far uphill, by a mean 1.6 to 1.9 eV a molecule (47% to 57% of the mean size). Their spread doesn't show this error, and how it's shared among the steps is unknown.", "A random 162 steps were searched again on PET-MAD alone, about three times as hard and from another seed. In rev-vdW-DF2 its top was over 0.1 eV lower (about 14% of a typical barrier) in 24, and that much higher in 11. Only 10 of the lower ones were converged saddles that lead to the products, and those were at most 0.5 eV lower.", "As a test of the program alone, VASP made r²SCAN+rVV10 single points on the same structures for 1099 steps of smaller fragments without spin. Its barriers differed from our DFT code's by a mean 0.004 eV (0.6% of their mean size), and by at most 0.03."], "outcome": "The top is a saddle that was converged on DFT's forces, with a negative curvature along its mode. DFT relaxations from its two sides gave the structures before and after it. Those could stop at 0.05 eV/Å, so either may be a shelf and no true minimum.", "top_above_the_reactants_eV": {"rev-vdW-DF2": 0.43, "r²SCAN+rVV10": 0.48, "optB88-vdW": 0.43, "RPBE": 0.38, "range": "0.10 eV, 23% of their mean size (0.05 eV without RPBE)"}, "reaction_energy_eV": {"rev-vdW-DF2": -0.4, "r²SCAN+rVV10": -0.4, "optB88-vdW": -0.44, "RPBE": -0.4, "range": "0.04 eV, 10% of their mean size (0.04 eV without RPBE)", "signs": "agree"}, "rates": {"about": "By transition-state theory, at kT/h over the highest in free energy of the top and the two sides, with no tunnelling, diffusion or count of equivalent paths. Where two fragments meet, a constant is per site, and is to be multiplied by both coverages. The adsorbate's atoms vibrate harmonically on a rigid slab, with imaginary modes and those under 50 cm⁻¹ raised to that, which understates the entropy of what is loosely bound.", "°C": [200, 300, 400], "forward": {"rev-vdW-DF2_zero_point_change_to_the_top_eV": -0.1, "rev-vdW-DF2_prefactor_over_the_top_at_300_°C_per_s": "5.5e+12", "log10_rate_constant_per_s": {"rev-vdW-DF2": [9.2, 9.9, 10.4], "r²SCAN+rVV10": [8.7, 9.4, 10.0], "optB88-vdW": [9.2, 9.9, 10.4], "RPBE": [9.7, 10.3, 10.7], "range": [1.0, 0.9, 0.7], "range_without_RPBE": [0.5, 0.5, 0.4]}}, "backward": {"rev-vdW-DF2_zero_point_change_to_the_top_eV": -0.06, "rev-vdW-DF2_prefactor_over_the_top_at_300_°C_per_s": "1.1e+13", "log10_rate_constant_per_s": {"rev-vdW-DF2": [4.9, 6.4, 7.4], "r²SCAN+rVV10": [4.3, 5.9, 7.0], "optB88-vdW": [4.4, 6.0, 7.1], "RPBE": [5.3, 6.7, 7.7], "range": [1.0, 0.8, 0.7], "range_without_RPBE": [0.6, 0.5, 0.4]}}}, "in_rev-vdW-DF2": {"apart": {"Ru(tmm)*": "Ru to 4 Ru; C to 1 Ru; C to 3 Ru; C to 2 Ru", "Ru(CH2C(CH)CH2)*": "Ru to 3 Ru; C to 1 Ru (×3)", "H*": "H to 3 Ru"}, "along_the_path": {"before": {"eV_against_the_top_on_the_structures_mesh": -0.23, "parting_C9–H11_Å": 1.16, "bonded": "Ru to 3 Ru; C to 1 Ru (×2); C to 2 Ru; H to 1 Ru"}, "top": {"eV_against_the_top_on_the_structures_mesh": 0.0, "parting_C9–H11_Å": 1.57, "bonded": "Ru to 3 Ru; C to 1 Ru (×2); C to 3 Ru; H to 1 Ru"}, "after": {"eV_against_the_top_on_the_structures_mesh": -0.57, "parting_C9–H11_Å": 2.92, "bonded": "Ru to 3 Ru; C to 1 Ru (×2); C to 3 Ru; H to 3 Ru"}}, "at_the_top": {"bonds_to_the_slab_Å": {"Ru1–Ru(s)": [2.32, 2.37, 2.69], "C5–Ru(s)": [2.25], "C6–Ru(s)": [2.17], "C9–Ru(s)": [2.05, 2.2, 2.42], "H11–Ru(s)": [1.68]}, "own_bonds_Å": {"Ru1–C2": 2.07, "C2–C5": 1.47, "C5–C6": 1.48, "C5–C9": 1.45}, "bader_charge_e": -0.52, "bader_charges_e": {"Ru1": 0.14, "C2": -0.19, "C5": -0.05, "C6": -0.16, "C9": -0.33}, "work_function_eV": {"clean": 5.3, "with_it": 4.44}, "d_band_centre_of_the_bonded_atoms_when_clean_eV": -1.46, "largest_move_of_a_slab_atom_Å": 0.18, "wavenumbers_cm-1": "807i 98 122 145 157 203 264 325 361 449 454 512 540 563 597 636 816 867 908 971 992 1016 1084 1235 1285 1366 1380 1801 2692 2877 2920 2973 3000", "structure_Å": "Ru1 0.00 0.00 1.83; C2 0.05 1.65 3.07; H3 0.98 1.58 3.66; H4 -0.85 1.46 3.69; C5 -0.04 2.87 2.24; C6 1.03 3.88 2.16; H7 1.96 3.55 2.65; H8 0.72 4.87 2.56; C9 -1.31 3.15 1.60; H10 -2.21 2.67 2.08; H11 -1.63 4.67 1.71; Ru(s) 1.44 -0.33 0.03; Ru(s) -0.06 2.09 0.13; Ru(s) -1.55 -0.37 0.08; Ru(s) 1.30 4.37 0.06; Ru(s) -1.42 4.48 0.06; Ru(s) -2.79 2.07 0.02"}}, "run_times": ["a search for a fragment's poses with the learned potential PET-MAD (75 atoms): 240 s on 16 vCPUs (AMD EPYC).", "a search for a step's saddles with the learned potential PET-MAD (75 atoms): 316 s on 16 vCPUs (AMD EPYC).", "rev-vdW-DF2 search for a saddle and its ends in our DFT code, with the learned potential PET-MAD choosing the steps (75 atoms): 382 s on 16 vCPUs (AMD EPYC).", "rev-vdW-DF2 relaxation of a slab in our DFT code (64 atoms): 29 s on 16 vCPUs (AMD EPYC).", "rev-vdW-DF2 single point on a slab in our DFT code, with a search for lower electronic states, 3 runs (64 to 75 atoms): 18 to 319 s each on 16 vCPUs (AMD EPYC).", "r²SCAN+rVV10 single point on a slab in our DFT code, with a search for lower electronic states, 2 runs (64 to 75 atoms): 115 to 144 s each on 16 vCPUs (AMD EPYC).", "optB88-vdW single point on a slab in our DFT code, with a search for lower electronic states, 2 runs (64 to 75 atoms): 35 to 44 s each on 16 vCPUs (AMD EPYC).", "RPBE single point on a slab in our DFT code, with a search for lower electronic states, 2 runs (64 to 75 atoms): 31 to 41 s each on 16 vCPUs (AMD EPYC).", "rev-vdW-DF2 force constants of an adsorbate by finite differences in our DFT code, 2 runs (75 atoms): 428 to 459 s each on 16 vCPUs (AMD EPYC)."]}